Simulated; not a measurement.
{"formula": "TiVSb", "space_group": "Pmmn", "property": "Mössbauer parameters", "of": {"nucleus": "121Sb"}, "method": {"name": "r²SCAN", "program": "dft", "known_error": "In our tests its isomer shifts missed 16 measured ones by 0.5 mm/s on average, and its quadrupole couplings missed 83 measured ones of various elements, three of them Sb's, by 10% in the median."}, "notes": ["The parameters are for atoms at rest. Velocities are for the γ ray of 37.13 keV. The coupling is eQVzz, for the ground level's tabulated quadrupole moment Q of −543 mb (Stone, IAEA, INDC(NDS)-0833, 2021).", "The hyperfine field rests on the calculated magnetic order, leaves out its orbital and dipolar parts, and isn't given as a value. At Sb in Pd₂MnSb it was 15% too large (Phys. Rev. C 13, OSTI 7362589).", "The isomer shift is against InSb, from the density at the nucleus by a straight line that is fitted to the measured shifts of 16 sites. In our tests that line put InSb itself at +0.47 mm/s, and not at zero. How well it ranks similar crystals hasn't been tested.", "Spin–orbit coupling is left out, which can move the gradients at and beside Sb. In our tests it moved some heavy elements' by next to nothing, and Bi's in Bi₂Se₃ by over half.", "The gradients are those of the magnetic state, whose order, uneven filling of the orbitals or slight distortion can give a site a gradient or an asymmetry that the structure's symmetry forbids.", "The remaining notes are on the crystal's structure and ground state.", "r²SCAN's large moments on V made several metals' volumes over 5% too large in our tests."], "caution": "The crystal's structure or ground state is in some doubt; see the notes after the results.", "structure": {"origin_choice": 2, "cell": {"a": 3.607, "b": 4.18, "c": 7.129}, "sites": [["Ti", "2a", 0.25, 0.25, 0.1644], ["V", "2b", 0.25, 0.75, 0.5168], ["Sb", "2a", 0.25, 0.25, 0.7743]], "relaxed_in": "r²SCAN", "starting_structure": "a calculated one from the Alexandria database"}, "values": {"sites": {"Sb": {"isomer_shift_mm_per_s": 2.4, "quadrupole_coupling_mm_per_s": -0.83, "Vzz_1e21_V_per_m2": 1.9, "asymmetry": 0.37, "Vzz_axis": "along a", "contact_hyperfine_field_T": null}}}, "ground_state": {"method": "r²SCAN", "program": "dft", "energy_above_hull_meV_per_atom": 20, "magnetic_order": "antiferromagnetic"}, "notes_on_the_results": {"notes": ["At Sb the calculation gives a contact hyperfine field of size 14.4 T.", "By Löwdin's projections, Sb's valence shell holds 1.52 s and 3.90 p electrons, of which the p orbital along the axis of Vzz holds 1.26 electrons, and the two across it 1.32 each on average. These counts move charge from anions to cations, so they compare only between sites with like neighbours, and to about 0.03 electron. In our tests an imbalance of under 0.2 electron followed the gradient poorly. In a few test crystals an s electron was worth about −19 mm/s of shift, and a p electron +1.", "The remaining notes are on the crystal's structure and ground state.", "Only some starts reach its moments, and DFT often gives such a metal moments that the real one lacks, so this one's may not be real."]}, "run_times": {"this_property": ["r²SCAN single point with electric field gradients, 2 runs (6 atoms, spin-polarised): 77 s (1,716 k-points) and 2.5 min (3,584 k-points) on 16 vCPUs (AMD EPYC).", "r²SCAN single point (6 atoms, 800 k-points, spin-polarised): 2.9 min on 4 vCPUs (Intel Xeon).", "Together these used 72 vCPU-minutes."]}}